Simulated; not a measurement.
{"title": "Ligand exchange on a hydrogen-ended face, on Si₀.₅Ge₀.₅(100)-(2×1), with one H on each dimer atom: Ti(NMe₂)₄ binds at Si–H and loses NMe₂ as HNMe₂", "sort": "ligand exchange on a hydrogen-ended face", "process": "Steps of this sort occur in a precursor's half-cycle of atomic layer deposition. These molecules and this surface are one of many combinations that were calculated for comparison, and need not be a working process.", "equation": "Si–H* + Ti(NMe₂)₄ → Si–Ti(NMe₂)₃* + HNMe₂", "notation": "A star marks what is bound to the surface. NMe₂ is dimethylamido.", "surface": "Si₀.₅Ge₀.₅(100)-(2×1), with one H on each dimer atom", "molecules": ["Ti(NMe₂)₄, tetrakis(dimethylamido)titanium (TDMAT)", "HNMe₂, dimethylamine"], "series": [{"series": "on several surfaces: Ti(NMe₂)₄ binds at X–H and loses NMe₂ as HNMe₂", "what_changes": "the surface", "here": "Si₀.₅Ge₀.₅(100)-(2×1), with one H on each dimer atom"}, {"series": "on Si₀.₅Ge₀.₅(100)-(2×1), with one H on each dimer atom: M(NMe₂)₄ binds at Si–H and loses NMe₂ as HNMe₂", "what_changes": "the central atom M", "here": "Ti"}, {"series": "on Si₀.₅Ge₀.₅(100)-(2×1), with one H on each dimer atom: TiL₄ binds at Si–H and loses L as HL", "what_changes": "the ligand L", "here": "NMe₂"}], "method": {"slab": "The slab was cut from the bulk crystal, with 7 atomic layers and an H-capped back. The lowest 2 layers and their H are held. The cell has r²SCAN+rVV10's own lattice constants. The alloy is one random arrangement, with each layer half Ge and every dimer Si–Ge, whereas Ge gathers at a real face. For this record DFT relaxed all but the 32 held atoms of the slab's 80 (Ge₂₈Si₂₈H₂₄), in a periodic cell of 11.07 by 11.07 Å at 90° (1.22 nm²) that is 30 Å high.", "dft": "Plane-wave PAW DFT in our DFT code, with a cutoff of 510 eV (around which the plane waves fade out), a 2×2 mesh of k-points shifted from Γ by 0.5 and 0.5 of a step, Gaussian smearing of 0.01 eV and a dipole correction. Each gas is one molecule in a box, at the same cutoff. Structures were converged on r²SCAN+rVV10's own forces, to 0.03 eV/Å unless a doubt says otherwise, by our optimiser, in which a learned potential only chooses the next point. Each energy is then a single point with a search for lower electronic states, magnetic ones included. The values in HSE06-D3(BJ), rev-vdW-DF2, RPBE and ωB97M-V are such single points on r²SCAN+rVV10's structures, and not those methods' own minima or saddles. RPBE has no dispersion term, so can put a state that dispersion binds, as it does a large adsorbed molecule, far too high.", "search": "Paths were searched with the potential PET-MAD (PET-MAD-S 1.6, learned from r²SCAN without spin), with D3(BJ) added. From 6 choices of reacting atoms it relaxed 224 poses with the bonds half made, tried to climb from 35 of them to saddles, and drove the bonds from 20 other starts, and found 35 paths, repeats included. The choices were of these sorts: at a SiH bonded to three Ge, with that group's own hydrogen; at a SiH bonded to two Ge and one Si, with that group's own hydrogen; at a SiH bonded to one Ge and two Si, with that group's own hydrogen. A second learned potential made 159 further searches for saddles and relaxed 200 poses of the adsorbed gas. The path that is given began as the second potential's proposal. 5 of the lowest paths were then tried in DFT. The record gives one that runs downhill from the gas if there is one, and otherwise the lowest, preferring those without side reactions. Each saddle has a negative curvature in DFT, and was followed down on both sides. A lower path, or another reaction altogether, may exist. Any barrier between the gas and the path's start wasn't searched for in DFT.", "zero_point_terms": "They are harmonic, from the vibrations of 19 atoms at and around the reacting bonds, with all the others held. Each is for r²SCAN+rVV10's own states, and needn't suit a method whose value is between others. None is given for a value whose free molecule isn't wholly among those atoms.", "warnings": "The optimiser's points go through the program's interface for dynamics, which can warn of a trajectory's energy whenever the search jumps to an unrelated structure. A real change of electronic state at a given structure shows against its single point, and is then listed as a doubt."}, "known_errors": ["This sort of step hasn't been checked against measurements. Where 17 of our saddles' energies from the gas were set against experiments, mostly for small molecules on silicon and metals, r²SCAN+rVV10 was off by 0.38 eV on average (70% of their mean size), and too low in 16. On the same structures the error was 0.30 eV (55%) in rev-vdW-DF2, 0.28 eV (51%) in RPBE.", "In 97 random steps of this kind, searched with one potential, a second search with twice the tries found a path more than 0.1 eV lower, or one with no barrier, in 16, where barriers averaged 0.9 eV. Three slower ones hadn't ended, and neither search can find a mechanism that wasn't among its routes.", "On our structures, mostly of non-metals, VASP's single points repeated 133 of r²SCAN+rVV10's barriers to 0.008 eV on average (1% of their mean size), and 159 reaction energies to 0.012 eV (1%). A finer k-mesh moved such values by under 0.01 eV on average (under 1%), and by 0.17 eV at most.", "Energies are electronic ones, extrapolated to no smearing, with no zero-point, thermal or entropy terms and no spin–orbit coupling. They hold for this slab and coverage, and the slab's size wasn't varied for this case."], "doubts": ["Some of these results are doubtful; see the notes after them."], "reacting_bonds": {"site_and_mechanism": "at a SiH bonded to two Ge and one Si, with that group's own hydrogen", "bonds_to_form": ["H73–N83", "Ti81–Si49"], "bonds_to_break": ["Si49–H73"], "bonds_free_to_break_or_stay": ["Ti81–N83"]}, "outcome": "One saddle was found on the path.", "values": [{"quantity": "barrier, for a part of the step", "definition": "The energy of the saddle less that of the path's start.", "eV": null}, {"quantity": "saddle's energy from the gas, for a part of the step", "definition": "The energy of the saddle less that of the reactants apart. It's negative where the saddle lies below the gas's level.", "eV": null}, {"quantity": "reverse barrier, for a part of the step", "definition": "The energy of the saddle less that of the path's end.", "eV": null}, {"quantity": "largest rise", "definition": "Each method's own largest rise from one state to a later one, between the reactants and the products, among the states that it calculated. In r²SCAN+rVV10 it's from the path's start to the saddle.", "eV": null}, {"quantity": "adsorption energy", "definition": "The energy of the path's start less that of the reactants apart. It's negative where the gas binds, before it reacts. Only places near the reacting sites were searched.", "eV": {"r²SCAN+rVV10": -0.64, "HSE06-D3(BJ)": -0.79, "rev-vdW-DF2": -0.58, "RPBE": 0.54, "ωB97M-V": -0.76}, "agreement": "The slab's 4 methods with dispersion agree on the sign, and span 0.21 eV, or 33% of r²SCAN+rVV10's value. RPBE, without dispersion, has the opposite sign to r²SCAN+rVV10."}, {"quantity": "reaction energy", "definition": "The energy of the products apart less that of the reactants apart. It's negative where the step releases energy. The surface after was relaxed from this path's end, and may not be in its lowest form.", "eV": {"r²SCAN+rVV10": -0.13, "HSE06-D3(BJ)": -0.41, "rev-vdW-DF2": -0.1, "RPBE": 0.7, "ωB97M-V": -0.21}, "agreement": "The slab's 4 methods with dispersion agree on the sign, and span 0.31 eV, or 238% of r²SCAN+rVV10's value. RPBE, without dispersion, has the opposite sign to r²SCAN+rVV10."}, {"quantity": "reaction energy before anything leaves", "definition": "The energy of the path's end less that of the reactants apart.", "eV": {"r²SCAN+rVV10": -0.25, "HSE06-D3(BJ)": -0.51, "rev-vdW-DF2": -0.18, "RPBE": 1.41, "ωB97M-V": -0.3}, "agreement": "The slab's 4 methods with dispersion agree on the sign, and span 0.33 eV, or 132% of r²SCAN+rVV10's value. RPBE, without dispersion, has the opposite sign to r²SCAN+rVV10."}, {"quantity": "desorption energy of what leaves", "definition": "The energy of the products apart less that of the path's end. It includes the surface's relaxation afterwards, and no barrier to it was searched for.", "eV": {"r²SCAN+rVV10": 0.12, "HSE06-D3(BJ)": 0.1, "rev-vdW-DF2": 0.08, "RPBE": -0.7, "ωB97M-V": 0.09}, "agreement": "The slab's 4 methods with dispersion agree on the sign, and span 0.04 eV, or 33% of r²SCAN+rVV10's value. RPBE, without dispersion, has the opposite sign to r²SCAN+rVV10.", "zero_point_term_to_add_eV": {"r²SCAN+rVV10": -0.07}}], "notes": ["Where two minima follow each other on the path, the saddle between them wasn't located. They can differ in conformation or in bonding.", "A separate search over sites and conformers found no product of this equation alone that lies more than 0.05 eV below this path's.", "No rate is given, since the barrier or the vibrations that were calculated don't support one.", "HSE06-D3(BJ)'s values are less sure, since the program warned of the saddle and the path's end (dispersion reference change)."], "states": {"about": "All of these are r²SCAN+rVV10's, unless a key names another method. An atom's number is its place in the cell, and a bonded neighbour is any atom within about 1.3 times the sum of the covalent radii, which at a saddle can be a mere contact. Energies count from the surface before the step, with any arriving gas far away. An imaginary wavenumber is from DFT's curvature along a direction that the optimiser's model gave, so its size is a lower limit. Stiff vibrations are the harmonic ones above 1300 cm⁻¹, of the atoms around the reacting bonds alone. Bader's charges are left out where their basins were doubtful, and on a slab with covalent bonds between like atoms, where their signs can mislead. Löwdin's are on another scale, and are too positive by the electrons that their orbitals miss, as their mean shows. A slab's gap and edges are those of the whole thin slab at its k-points, surface states and underside included, so they aren't the material's own. Those points omit Γ, so they can overstate even the slab's gap, and serve only to compare states. Where a molecule has no bound empty level, its LUMO is a state of its box. The dipole is the whole cell's, and is positive where its positive end is on top.", "in_order": [{"state": "the surface before the step", "is": "a minimum", "lengths_Å": {"Si49–H73": 1.49}, "stiff_vibrations_per_cm": [2055, 2159], "bonded_neighbours_Å": {"Si49": "H73 1.49, Si42 2.36, Ge41 2.40, Ge52 2.45", "H73": "Si49 1.49"}, "loewdin_charges_e": {"Si49": 0.2, "H73": -0.04, "mean of all atoms": 0.03}, "gap_eV": {"r²SCAN+rVV10": 1.68, "HSE06-D3(BJ)": 2.07}, "band_edges_from_the_vacuum_eV": {"r²SCAN+rVV10": {"highest_filled": -5.06, "lowest_empty": -3.38}, "HSE06-D3(BJ)": {"highest_filled": -5.27, "lowest_empty": -3.2}}, "dipole_e_Å": 0.01}, {"state": "the arriving gas", "is": "a molecule of TiC₈H₂₄N₄", "lengths_Å": {"Ti81–N83": 1.91}, "bonded_neighbours_Å": {"Ti81": "N92 1.91, N110 1.91, N101 1.91, N83 1.91", "N83": "C84 1.44, C82 1.45, Ti81 1.91"}, "loewdin_charges_e": {"Ti81": 1.26, "N83": -0.43, "mean of all atoms": 0.04}, "homo_lumo_gap_eV": {"r²SCAN+rVV10": 3.47, "HSE06-D3(BJ)": 4.55}}, {"state": "the path's start", "is": "a minimum", "energy_eV": -0.64, "lengths_Å": {"H73–N83": 2.46, "Ti81–Si49": 4.7, "Si49–H73": 1.49, "Ti81–N83": 1.91}, "bonded_neighbours_Å": {"Si49": "H73 1.49, Si42 2.36, Ge41 2.39, Ge52 2.45", "H73": "Si49 1.49", "Ti81": "N110 1.91, N92 1.91, N83 1.91, N101 1.92", "N83": "C82 1.44, C84 1.45, Ti81 1.91"}, "loewdin_charges_e": {"Si49": 0.18, "H73": -0.05, "Ti81": 1.26, "N83": -0.42, "mean of all atoms": 0.03}, "gap_eV": {"r²SCAN+rVV10": 1.63, "HSE06-D3(BJ)": 2.07}, "dipole_e_Å": 0.19}, {"state": "the saddle", "is": "a saddle", "energy_eV": -0.08, "lengths_Å": {"H73–N83": 1.29, "Ti81–Si49": 4.38, "Si49–H73": 1.85, "Ti81–N83": 2.03}, "angles_deg": {"Si49–H73–N83": 166, "Ti81–N83–H73": 107, "H73–Si49–Ti81": 19, "N83–Ti81–Si49": 40}, "imaginary_wavenumber_per_cm": 816, "bonded_neighbours_Å": {"Si49": "H73 1.85, Si42 2.37, Ge41 2.41, Ge52 2.47", "H73": "N83 1.29, Si49 1.85", "Ti81": "N101 1.89, N110 1.89, N92 1.89, N83 2.03", "N83": "H73 1.29, C82 1.47, C84 1.47, Ti81 2.03"}, "loewdin_charges_e": {"Si49": -0.13, "H73": 0.13, "Ti81": 1.27, "N83": -0.38, "mean of all atoms": 0.03}, "gap_eV": {"r²SCAN+rVV10": 1.68, "HSE06-D3(BJ)": 2.07}, "dipole_e_Å": 1.02}, {"state": "intermediate 1", "is": "a minimum", "energy_eV": -0.16, "lengths_Å": {"H73–N83": 1.08, "Ti81–Si49": 4.31, "Si49–H73": 2.19, "Ti81–N83": 2.15}}, {"state": "the path's end", "is": "a minimum", "energy_eV": -0.25, "lengths_Å": {"H73–N83": 1.02, "Ti81–Si49": 3.16, "Si49–H73": 2.55, "Ti81–N83": 2.29}, "bonded_neighbours_Å": {"Si49": "Si42 2.42, Ge41 2.43, Ge52 2.49, Ti81 3.16", "H73": "N83 1.02", "Ti81": "N101 1.88, N110 1.89, N92 1.94, N83 2.29, Si49 3.16", "N83": "H73 1.02, C84 1.47, C82 1.47, Ti81 2.29"}, "loewdin_charges_e": {"Si49": -0.28, "H73": 0.3, "Ti81": 1.21, "N83": -0.36, "mean of all atoms": 0.03}, "gap_eV": {"r²SCAN+rVV10": 1.65, "HSE06-D3(BJ)": 2.05}, "dipole_e_Å": 0.92}, {"state": "the surface after the step", "is": "a minimum", "lengths_Å": {"Ti81–Si49": 2.68}, "stiff_vibrations_per_cm": [2021], "bonded_neighbours_Å": {"Si49": "Si42 2.39, Ge41 2.43, Ge52 2.47, Ti81 2.68", "Ti81": "N101 1.88, N92 1.88, N110 1.88, Si49 2.68"}, "loewdin_charges_e": {"Si49": -0.23, "Ti81": 1.14, "mean of all atoms": 0.03}, "gap_eV": {"r²SCAN+rVV10": 1.67, "HSE06-D3(BJ)": 2.06}, "band_edges_from_the_vacuum_eV": {"r²SCAN+rVV10": {"highest_filled": -4.1, "lowest_empty": -2.43}, "HSE06-D3(BJ)": {"highest_filled": -4.34, "lowest_empty": -2.28}}, "dipole_e_Å": 0.66}, {"state": "the leaving gas", "is": "a molecule of C₂H₇N", "lengths_Å": {"H73–N83": 1.01}, "bonded_neighbours_Å": {"H73": "N83 1.01", "N83": "H73 1.01, C82 1.45, C84 1.45"}, "loewdin_charges_e": {"H73": 0.31, "N83": -0.41, "mean of all atoms": 0.04}, "homo_lumo_gap_eV": {"r²SCAN+rVV10": 5.15, "HSE06-D3(BJ)": 5.61}}]}, "structures": {"about": "Positions in Å of the reacting groups and the atoms that hold them, with the vacuum along +z. The slab is periodic in its plane, so two bonded atoms may be printed a cell apart. The minima and saddles are r²SCAN+rVV10's.", "the path's start": "Ge41 4.23 4.07 13.94; Si42 6.98 6.84 13.86; Si49 6.06 5.06 15.11; Ge52 7.78 3.32 15.15; H73 5.69 5.43 16.51; Ti81 4.75 4.93 19.62; C82 7.56 5.57 18.57; N83 6.20 5.92 18.87; C84 5.92 7.33 18.68; H85 7.81 5.78 17.52; H86 8.27 6.14 19.19; H87 7.72 4.51 18.75; H88 6.61 7.96 19.26; H89 4.90 7.57 19.01; H90 6.01 7.62 17.62; C91 5.48 6.01 22.22; N92 4.38 5.61 21.37; C93 3.10 5.87 21.98; H94 5.47 5.47 23.18; H95 6.44 5.81 21.73; H96 5.44 7.09 22.45; H97 2.29 5.58 21.32; H98 2.98 6.94 22.22; H99 2.98 5.32 22.93; C100 2.81 5.82 17.43; N101 3.15 5.00 18.56; C102 2.05 4.13 18.95; H103 3.65 6.46 17.15; H104 1.95 6.47 17.64; H105 2.54 5.21 16.55; H106 2.35 3.48 19.78; H107 1.18 4.72 19.28; H108 1.73 3.49 18.12; C109 5.59 2.34 21.02; N110 5.34 3.12 19.84; C111 5.44 2.34 18.62; H112 5.50 2.96 21.91; H113 4.88 1.50 21.11; H114 6.60 1.91 21.01; H115 5.26 2.97 17.74; H116 6.45 1.90 18.51; H117 4.71 1.52 18.60", "the saddle": "Ge41 4.28 4.11 13.97; Si42 6.95 6.79 13.86; Si49 6.02 5.14 15.28; Ge52 7.74 3.36 15.15; H73 5.79 5.52 17.07; Ti81 4.50 4.93 19.38; C82 7.35 5.60 18.50; N83 5.92 5.89 18.30; C84 5.68 7.34 18.21; H85 7.93 5.98 17.65; H86 7.71 6.08 19.41; H87 7.50 4.53 18.57; H88 6.20 7.87 19.01; H89 4.61 7.56 18.29; H90 6.03 7.72 17.24; C91 5.36 6.14 21.79; N92 4.18 5.87 21.00; C93 2.98 6.42 21.57; H94 5.27 5.72 22.80; H95 6.25 5.68 21.33; H96 5.55 7.22 21.89; H97 2.12 6.19 20.94; H98 3.05 7.51 21.67; H99 2.79 6.01 22.57; C100 2.54 5.61 17.31; N101 2.84 4.82 18.49; C102 1.75 3.94 18.87; H103 3.43 6.16 16.97; H104 1.75 6.34 17.50; H105 2.22 4.97 16.48; H106 2.04 3.32 19.72; H107 0.86 4.52 19.15; H108 1.47 3.28 18.04; C109 5.32 2.50 21.10; N110 5.14 3.22 19.87; C111 5.35 2.41 18.68; H112 5.14 3.16 21.95; H113 4.62 1.65 21.17; H114 6.34 2.10 21.18; H115 5.19 3.01 17.77; H116 6.37 2.02 18.63; H117 4.65 1.56 18.63", "the path's end": "Ge41 4.29 4.11 14.02; Si42 6.92 6.75 13.94; Si49 5.99 5.10 15.45; Ge52 7.76 3.37 15.18; H73 6.96 6.70 17.19; Ti81 5.28 5.18 18.52; C82 8.35 6.07 18.49; N83 7.02 6.64 18.21; C84 6.88 8.01 18.73; H85 9.15 6.75 18.18; H86 8.46 5.88 19.56; H87 8.46 5.13 17.95; H88 6.96 8.00 19.82; H89 5.91 8.41 18.46; H90 7.66 8.66 18.33; C91 5.95 6.20 21.24; N92 4.94 6.05 20.22; C93 3.67 6.49 20.74; H94 5.69 5.62 22.14; H95 6.93 5.85 20.90; H96 6.06 7.25 21.56; H97 2.89 6.43 19.99; H98 3.73 7.54 21.08; H99 3.36 5.89 21.61; C100 3.02 6.18 17.31; N101 3.48 5.02 18.04; C102 2.41 4.15 18.45; H103 3.85 6.88 17.13; H104 2.23 6.73 17.84; H105 2.63 5.90 16.32; H106 2.82 3.24 18.90; H107 1.76 4.64 19.19; H108 1.78 3.86 17.60; C109 6.02 2.89 20.42; N110 5.79 3.46 19.11; C111 5.69 2.42 18.10; H112 6.07 3.67 21.18; H113 5.21 2.20 20.69; H114 6.95 2.32 20.45; H115 5.45 2.85 17.13; H116 6.62 1.86 18.00; H117 4.89 1.71 18.35"}, "notes_on_the_results": {"doubts": ["Another proposed path, which might be lower, came to nothing in DFT. What stays took another site."]}, "run_times": ["search for the step's paths with the learned potential PET-MAD and D3(BJ) (117 atoms): 9,783 s on 16 vCPUs (AMD EPYC).", "first guesses at the step's saddles with the learned potential PET-MAD and D3(BJ) (117 atoms): 371 s on 16 vCPUs (Intel Xeon).", "searches for saddles and their ends with a learned potential, and not DFT, 3 runs (117 atoms): 14 to 152 s each on one shared H100.", "turning groups about their bonds, with no energies: 4 s on 4 vCPUs (Intel Xeon).", "relaxations with a learned potential, and not DFT, 2 runs (107 to 117 atoms): 28 to 33 s each on one shared H100.", "checks of the proposed structures with the learned potential PET-MAD and D3(BJ), 2 runs (117 atoms): 104 to 322 s each on 8 vCPUs (AMD EPYC, Intel Xeon).", "r²SCAN+rVV10 relaxation in our DFT code, with the learned potential PET-MAD choosing the steps, 10 runs (80 to 117 atoms): 56 to 453 s each on 16 vCPUs (AMD EPYC, Intel Xeon).", "r²SCAN+rVV10 single point in our DFT code, with a search for lower electronic states, 14 runs (80 to 117 atoms): 73 to 585 s each on 16 vCPUs (AMD EPYC, Intel Xeon, Intel Xeon 6975P-C).", "r²SCAN+rVV10 relaxation of a molecule in our DFT code, with the learned potential PET-MAD choosing the steps (37 atoms): 38 s on 16 vCPUs (AMD EPYC).", "r²SCAN+rVV10 single point of a molecule in our DFT code, with a search for lower electronic states (37 atoms): 40 s on 16 vCPUs (AMD EPYC).", "r²SCAN+rVV10 search for saddles and their ends in our DFT code, with the learned potential PET-MAD choosing the steps (117 atoms): 7,672 s on 16 vCPUs (Intel Xeon).", "search for the lowest product with the learned potential PET-MAD and D3(BJ) (117 atoms): 522 s on 16 vCPUs (AMD EPYC).", "r²SCAN+rVV10 relaxation of a molecule in our DFT code, with the learned potential PET-MAD choosing the steps, 2 runs (10 atoms): 21 to 30 s each on 8 vCPUs (AMD EPYC, Intel Xeon).", "r²SCAN+rVV10 single point of a molecule in our DFT code, with a search for lower electronic states, 2 runs (10 atoms): 21 to 32 s each on 8 vCPUs (AMD EPYC, Intel Xeon).", "rev-vdW-DF2 single point of a molecule in our DFT code, with a search for lower electronic states (37 atoms): 34 s on 16 vCPUs (AMD EPYC).", "RPBE single point of a molecule in our DFT code, with a search for lower electronic states (37 atoms): 15 s on 16 vCPUs (AMD EPYC).", "HSE06-D3(BJ) single point of a molecule in our DFT code, with a search for lower electronic states (37 atoms): 10 s on one H200.", "ωB97M-V single point of a molecule in our DFT code, with a search for lower electronic states (37 atoms): 20 s on one H200.", "rev-vdW-DF2 single point of a molecule in our DFT code, with a search for lower electronic states (10 atoms): 17 s on 8 vCPUs (AMD EPYC).", "RPBE single point of a molecule in our DFT code, with a search for lower electronic states (10 atoms): 8 s on 8 vCPUs (AMD EPYC).", "HSE06-D3(BJ) single point of a molecule in our DFT code, with a search for lower electronic states (10 atoms): 21 s on 8 vCPUs (AMD EPYC).", "ωB97M-V single point of a molecule in our DFT code, with a search for lower electronic states (10 atoms): 118 s on 8 vCPUs (Intel Xeon).", "rev-vdW-DF2 single point in our DFT code, with a search for lower electronic states (80 atoms): 46 s on 16 vCPUs (AMD EPYC).", "RPBE single point in our DFT code, with a search for lower electronic states (80 atoms): 44 s on 16 vCPUs (AMD EPYC).", "HSE06-D3(BJ) single point in our DFT code, with a search for lower electronic states (80 atoms): 22 s on one H200.", "ωB97M-V single point in our DFT code, with a search for lower electronic states (80 atoms): 53 s on one H200.", "rev-vdW-DF2 single points on 4 structures in our DFT code, with a search for lower electronic states (117 atoms): 657 s on 16 vCPUs (Intel Xeon).", "RPBE single points on 4 structures in our DFT code, with a search for lower electronic states (117 atoms): 978 s on 16 vCPUs (Intel Xeon).", "HSE06-D3(BJ) single points on 4 structures in our DFT code, with a search for lower electronic states (117 atoms): 96 s on one H100.", "ωB97M-V single points on 4 structures in our DFT code, with a search for lower electronic states (117 atoms): 272 s on one H100.", "r²SCAN+rVV10 force constants by finite differences in our DFT code, 6 runs (37 to 117 atoms): 417 to 2,907 s each on 16 vCPUs (AMD EPYC, Intel Xeon).", "r²SCAN+rVV10 force constants by finite differences in our DFT code (10 atoms): 163 s on 8 vCPUs (AMD EPYC)."]}